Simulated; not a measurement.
{"material": "amorphous SiO₂/largely crystalline HfO₂ with an oxide layer of Ac, at 3.6×10¹⁴ cations/cm²", "family": "thinner and thicker dipole layers between amorphous silica and largely crystalline hafnia", "design": {"dopant": "Ac", "codopant": null, "share": 50, "cations": 4}, "added_cations_1e14_per_cm2": {"Ac": 3.63}, "method": "Learned potentials made this structure. NEP89 quenched the two films, and PET-MAD relaxed them, and then, with every mass set to 25 u, melted the middle of the stack at 5000 K, held it at 3200 K for 4.5 ps, cooled it to 1400 K in 9 ps and then to 100 K, and relaxed it. r²SCAN at 500 eV (PAW, Γ point, dipole correction) then relaxed it for up to 12 steps, towards 0.12 eV/Å. Atoms tagged 0 stayed where the potentials put them, and those tagged 2 moved as one body. The undoped stacks' and crystalline oxides' values were calculated beforehand in the DFT code, with the same PAW files. A threshold shift is the vacuum step of a blank, which is the same stack with a layer of HfO₂, less this stack's. The blank's layer has as many cations as this one. What HSE06 adds to the blank is taken from a blank with eight. No cell was tested for whether bonds still join the silica to the hafnia.", "check_against_measurements": "At this dose the method failed its check. With La, Al and Y, mean shifts from the blank were 0.165 V off, where predicting no shift gives 0.166, though the three came out in the measured order. From the stack with no layer, which wasn't the check's zero, they were 0.05 V off. The measured values were interpolated or scaled from other doses, and the other elements and quantities are unchecked at this one. No measured shift was compared for Ac.", "limits": "There is no silicon channel, gate metal or fixed charge, and the layer was put at the interface by hand. The potentials have no explicit long-range electrostatics. PET-MAD's energies favour large dipoles more than r²SCAN's do, so it probably exaggerates differences between layers. The slab's free faces can set its gap. The melt's height is fixed by an assumed volume for each oxide, which the added thickness mostly repeats.", "note": "This is one small glass. Its step scatters from glass to glass by 0.6 to 1.2 V, depending on the layer, so only the mean of many is a prediction. A state's shares are as the DFT code divides it among the atoms, and another division would give other shares.", "zero_of_the_shifts": "The blank only adds HfO₂ to HfO₂, which should shift nothing, yet its vacuum step lies 0.21 ± 0.05 V from that of the stack with no layer, for an unknown cause. So the zero of these shifts is unsure by about that much, and those from the blank were mostly more negative than the measured ones.", "threshold_shift_of_all_cells_V": {"mean": -0.321, "standard_error": 0.074, "cells": 128, "mean_from_the_stack_with_no_layer": -0.108}, "r2SCAN": {"vacuum_step_hafnia_less_silica_eV": -2.488, "slab_gap_eV": 3.582, "highest_filled_state_shares": {"Si": 0.03, "O": 0.94, "Hf": 0.0, "Ac": 0.03}, "lowest_empty_state_shares": {"Si": 0.0, "O": 0.43, "Hf": 0.56, "Ac": 0.0}, "threshold_shift_V": 0.515, "largest_force_left_eV_per_angstrom": 0.063, "dopants": {"Ac": {"effective_coordination_number": 5.04, "oxygen_bond_angstrom": 2.495, "share_of_its_oxygens_on_Si": 0.83, "share_of_its_oxygens_on_Hf": 0.28}}, "Si_O_Si_bridges": 40, "oxygens_on_one_Si": 16, "O_O_bonds": 0}, "structure_from_the_learned_potentials": {"cell_angstrom": [10.5, 10.5, 28.0], "elements": "Si O O O O O Si Si Si O O Si O O O O Si O Si O O Si Si O O O Si O O Si O O Si Si O Si O Si O O Si Si Si O O O O O Si O O O O O O O O O Si O O O Si O Si O Si O O O Si O Hf Hf Hf O O O O O O O O O O O O Hf Hf Hf O O Hf Hf Hf O Hf Hf O Hf Hf O O O O O Hf O O O Hf Hf O Hf O O O Hf O Hf O O O O O O O O Hf O O O O O O Hf Hf Hf O Hf O O O O Ac O Ac Ac O O O O O Ac", "tags": "1110001011101001010110000001010001111000110010010101001010110110100101012222112221122111111211222121212111221111211122122111122222122121222111221111111111", "positions_angstrom": [[9.305, 4.874, 11.177], [9.055, 5.28, 9.677], [5.823, 9.837, 10.386], [1.648, 9.165, 5.493], [3.771, 7.743, 5.115], [7.476, 1.032, 5.756], [1.708, 2.561, 15.561], [8.667, 5.42, 8.169], [4.059, 7.871, 14.036], [5.876, 4.405, 18.861], [6.531, 4.073, 10.518], [5.131, 8.196, 5.902], [8.493, 10.467, 11.786], [7.151, 5.95, 8.049], [3.136, 3.356, 7.058], [9.881, 8.369, 11.064], [9.757, 3.975, 6.147], [9.294, 3.328, 11.442], [4.71, 3.02, 7.031], [5.052, 2.131, 11.227], [1.764, 4.322, 9.286], [0.182, 9.459, 6.109], [2.316, 7.725, 5.812], [6.136, 0.165, 7.778], [9.752, 8.157, 5.772], [8.655, 4.036, 7.336], [6.038, 0.501, 6.219], [1.138, 10.134, 13.132], [9.465, 2.635, 5.342], [1.634, 4.554, 10.892], [4.958, 1.707, 6.092], [1.26, 6.576, 5.392], [10.224, 6.617, 5.957], [3.984, 6.721, 11.241], [3.514, 6.484, 14.673], [5.938, 2.642, 9.972], [0.293, 5.951, 14.767], [5.891, 5.716, 7.06], [1.317, 1.88, 8.36], [0.708, 3.971, 6.864], [6.76, 10.474, 9.258], [6.574, 5.011, 11.857], [0.189, 0.71, 8.519], [9.818, 6.382, 7.528], [6.196, 0.133, 15.354], [0.458, 9.828, 7.685], [9.933, 0.17, 5.393], [7.1, 1.535, 9.753], [9.016, 1.282, 6.11], [1.704, 3.182, 11.728], [6.062, 6.858, 5.886], [10.387, 0.349, 10.073], [9.345, 1.273, 7.73], [4.539, 5.926, 7.952], [3.651, 7.435, 9.836], [2.402, 7.455, 7.422], [3.085, 9.088, 14.539], [9.585, 5.311, 5.219], [2.529, 10.464, 13.864], [2.997, 5.389, 11.391], [4.741, 8.423, 7.473], [3.663, 7.779, 12.426], [10.278, 4.665, 15.524], [5.104, 2.772, 8.575], [9.216, 9.703, 10.529], [5.697, 9.625, 5.396], [1.774, 3.389, 7.929], [0.352, 5.45, 11.447], [5.662, 4.224, 6.461], [5.484, 6.182, 11.522], [3.788, 7.325, 8.228], [8.179, 9.64, 9.27], [4.401, 4.492, 22.445], [7.902, 9.745, 22.463], [6.151, 1.828, 21.348], [7.901, 0.713, 21.071], [9.675, 7.835, 19.081], [6.049, 9.706, 18.908], [6.153, 8.45, 22.832], [4.402, 3.239, 20.86], [7.905, 8.494, 20.878], [6.166, 1.893, 19.189], [0.3, 4.524, 17.072], [6.149, 5.64, 22.878], [6.148, 0.394, 22.884], [7.695, 1.971, 13.775], [4.536, 6.826, 17.327], [3.704, 5.328, 16.284], [4.382, 8.433, 18.721], [7.125, 3.359, 14.993], [7.434, 7.514, 16.909], [4.401, 0.712, 21.063], [6.026, 0.6, 17.334], [0.973, 3.388, 18.609], [4.401, 9.747, 22.46], [0.901, 0.713, 21.064], [0.901, 4.494, 22.45], [7.783, 3.209, 18.681], [4.404, 8.492, 20.876], [7.222, 8.925, 15.443], [7.9, 4.492, 22.448], [5.576, 4.694, 16.054], [2.651, 0.396, 22.881], [8.686, 4.436, 15.245], [6.252, 7.211, 19.219], [2.896, 3.623, 15.272], [2.653, 7.082, 21.357], [9.648, 3.2, 22.823], [9.693, 2.496, 19.07], [2.739, 9.791, 19.236], [4.37, 3.113, 18.779], [1.096, 8.496, 18.818], [9.654, 8.453, 22.834], [6.468, 5.864, 17.62], [8.192, 4.963, 17.986], [7.181, 2.416, 16.832], [7.902, 5.968, 21.065], [9.65, 1.831, 21.352], [2.587, 7.243, 19.16], [9.653, 7.084, 21.358], [2.653, 5.641, 22.878], [8.103, 5.6, 12.052], [4.309, 1.804, 17.254], [8.685, 8.857, 14.236], [2.55, 2.043, 19.234], [2.652, 3.201, 22.816], [0.897, 3.24, 20.866], [9.652, 0.396, 22.885], [2.651, 1.83, 21.346], [7.901, 3.241, 20.863], [6.103, 4.25, 13.234], [9.651, 5.641, 22.878], [0.903, 5.965, 21.064], [1.172, 9.62, 17.215], [0.902, 8.491, 20.876], [7.788, 8.6, 18.675], [0.901, 9.747, 22.459], [6.152, 7.083, 21.356], [6.15, 3.198, 22.817], [2.66, 0.422, 17.616], [4.266, 9.751, 17.159], [3.708, 0.726, 13.077], [4.403, 5.966, 21.059], [2.651, 8.453, 22.83], [6.144, 0.131, 12.537], [0.386, 3.181, 14.833], [0.047, 7.86, 13.243], [3.763, 3.183, 12.865], [5.634, 8.21, 14.229], [2.956, 4.385, 18.005], [7.899, 9.982, 17.211], [1.37, 2.116, 17.081], [2.138, 1.076, 15.049], [9.938, 1.615, 12.726]]}, "structure_after_r2SCAN": {"cell_angstrom": [10.5, 10.5, 28.0], "elements": "Si O O O O O Si Si Si O O Si O O O O Si O Si O O Si Si O O O Si O O Si O O Si Si O Si O Si O O Si Si Si O O O O O Si O O O O O O O O O Si O O O Si O Si O Si O O O Si O Hf Hf Hf O O O O O O O O O O O O Hf Hf Hf O O Hf Hf Hf O Hf Hf O Hf Hf O O O O O Hf O O O Hf Hf O Hf O O O Hf O Hf O O O O O O O O Hf O O O O O O Hf Hf Hf O Hf O O O O Ac O Ac Ac O O O O O Ac", "tags": "1110001011101001010110000001010001111000110010010101001010110110100101012222112221122111111211222121212111221111211122122111122222122121222111221111111111", "positions_angstrom": [[9.289, 4.813, 11.15], [9.045, 5.293, 9.675], [5.829, 9.679, 10.292], [1.648, 9.165, 5.493], [3.771, 7.743, 5.115], [7.476, 1.032, 5.756], [1.532, 2.353, 15.487], [8.667, 5.42, 8.169], [3.937, 7.706, 14.004], [5.676, 4.225, 18.794], [6.535, 3.98, 10.523], [5.131, 8.196, 5.902], [8.483, 10.261, 11.716], [7.151, 5.95, 8.049], [3.136, 3.356, 7.058], [9.91, 8.226, 10.873], [9.757, 3.975, 6.147], [9.28, 3.262, 11.343], [4.71, 3.02, 7.031], [5.005, 2.03, 11.186], [1.751, 4.319, 9.278], [0.182, 9.459, 6.109], [2.316, 7.725, 5.812], [6.136, 0.165, 7.778], [9.752, 8.157, 5.772], [8.655, 4.036, 7.336], [6.038, 0.501, 6.219], [1.061, 10.004, 13.036], [9.465, 2.635, 5.342], [1.616, 4.509, 10.887], [4.958, 1.707, 6.092], [1.26, 6.576, 5.392], [10.224, 6.617, 5.957], [3.98, 6.646, 11.201], [3.38, 6.294, 14.568], [5.925, 2.562, 9.968], [0.269, 5.762, 14.71], [5.891, 5.716, 7.06], [1.317, 1.88, 8.36], [0.708, 3.971, 6.864], [6.774, 10.391, 9.226], [6.557, 4.951, 11.831], [0.189, 0.71, 8.519], [9.818, 6.382, 7.528], [6.054, -0.041, 15.29], [0.458, 9.828, 7.685], [9.933, 0.17, 5.393], [7.079, 1.439, 9.784], [9.016, 1.282, 6.11], [1.664, 3.125, 11.7], [6.062, 6.858, 5.886], [10.368, 0.299, 10.054], [9.345, 1.273, 7.73], [4.539, 5.926, 7.952], [3.624, 7.407, 9.831], [2.402, 7.455, 7.422], [2.936, 8.902, 14.504], [9.585, 5.311, 5.219], [2.438, 10.293, 13.8], [3.0, 5.315, 11.367], [4.741, 8.423, 7.473], [3.641, 7.697, 12.383], [10.157, 4.493, 15.42], [5.104, 2.772, 8.575], [9.224, 9.581, 10.429], [5.697, 9.625, 5.396], [1.774, 3.389, 7.929], [0.333, 5.397, 11.447], [5.662, 4.224, 6.461], [5.497, 6.141, 11.454], [3.788, 7.325, 8.228], [8.199, 9.581, 9.16], [4.173, 4.329, 22.341], [7.673, 9.581, 22.359], [5.923, 1.664, 21.244], [7.673, 0.549, 20.967], [9.457, 7.625, 19.027], [5.828, 9.514, 18.797], [5.924, 8.287, 22.728], [4.174, 3.076, 20.756], [7.676, 8.331, 20.774], [5.951, 1.715, 19.1], [0.102, 4.334, 16.995], [5.921, 5.476, 22.774], [5.92, 0.23, 22.78], [7.561, 1.862, 13.703], [4.298, 6.645, 17.254], [3.476, 5.157, 16.179], [4.167, 8.255, 18.606], [7.011, 3.238, 14.896], [7.255, 7.319, 16.855], [4.173, 0.548, 20.959], [5.833, 0.426, 17.227], [0.772, 3.211, 18.504], [4.172, 9.583, 22.356], [0.672, 0.55, 20.96], [0.673, 4.33, 22.347], [7.574, 3.028, 18.567], [4.175, 8.328, 20.773], [7.087, 8.743, 15.388], [7.671, 4.329, 22.345], [5.349, 4.509, 15.997], [2.423, 0.233, 22.777], [8.56, 4.33, 15.145], [6.015, 7.03, 19.133], [2.711, 3.425, 15.229], [2.424, 6.919, 21.254], [9.419, 3.037, 22.72], [9.477, 2.308, 18.993], [2.5, 9.6, 19.133], [4.157, 2.942, 18.67], [0.871, 8.297, 18.704], [9.426, 8.289, 22.73], [6.239, 5.679, 17.534], [7.971, 4.783, 17.886], [6.995, 2.242, 16.742], [7.673, 5.804, 20.961], [9.422, 1.667, 21.248], [2.356, 7.051, 19.07], [9.424, 6.92, 21.255], [2.425, 5.478, 22.774], [8.092, 5.522, 12.052], [4.109, 1.622, 17.164], [8.502, 8.689, 14.155], [2.348, 1.856, 19.143], [2.424, 3.037, 22.712], [0.668, 3.077, 20.762], [9.424, 0.232, 22.781], [2.423, 1.666, 21.243], [7.672, 3.077, 20.759], [6.044, 4.214, 13.204], [9.423, 5.477, 22.774], [0.674, 5.802, 20.96], [0.937, 9.441, 17.125], [0.673, 8.328, 20.773], [7.577, 8.413, 18.581], [0.673, 9.584, 22.355], [5.924, 6.92, 21.253], [5.922, 3.035, 22.714], [2.442, 0.228, 17.506], [4.044, 9.565, 17.061], [3.635, 0.572, 13.073], [4.174, 5.802, 20.956], [2.423, 8.29, 22.727], [6.099, -0.022, 12.448], [0.216, 2.981, 14.758], [-0.076, 7.714, 13.113], [3.714, 3.048, 12.839], [5.502, 7.988, 14.275], [2.733, 4.203, 17.936], [7.734, 9.815, 17.178], [1.146, 1.919, 17.001], [2.006, 0.864, 15.025], [9.901, 1.489, 12.598]]}, "run_times": ["melt and quench of 2 cells with the learned potential PET-MAD, 64 runs (154 atoms): 1,925 to 4,629 s each on 4 vCPUs (AMD EPYC, Intel Xeon).", "r²SCAN relaxation, 128 runs (154 atoms): 229 to 1,231 s each on 16 vCPUs (AMD EPYC, Intel Xeon).", "HSE06 single point, 4 runs (154 atoms): 626 to 1,275 s each on 16 vCPUs (AMD EPYC)."]}